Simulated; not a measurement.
{"formula": "K3La3USe8", "space_group": "R-3m", "property": "altermagnetism and spin splitting", "method": {"name": "r²SCAN+rVV10", "program": "dft", "known_error": "Its classing of a given order agreed with a second analysis for all 137 antiferromagnets in our tests, so it is as sure as the calculated order and structure."}, "notes": ["These values belong to the calculated collinear order, which may well not be the real one, and another order would have others.", "The values leave out spin–orbit coupling.", "The remaining notes are on the crystal's structure and ground state.", "A partly filled 5f shell has several states in r²SCAN, and a calculation can end in one that is up to 0.1 eV per atom above the lowest, with another gap and another ranking of the magnetic orders.", "The moments on uranium are the spins alone, without the orbital moment, which opposes the spin and is usually as large or larger. The real moments on uranium, and their order, may be quite different, or they may vanish.", "r²SCAN puts the filled 5f levels of uranium too high and the empty ones too low, so the real gap may be much wider than r²SCAN's.", "With spin–orbit coupling a gap in r²SCAN+rVV10 is usually too narrow, so it needn't be nearer the real one than the gap without.", "r²SCAN+rVV10 can choose the wrong magnetic order, or give one to a crystal that really has none."], "caution": "The crystal's structure or ground state is in some doubt; see the notes after the results.", "structure": {"cell": {"a": 8.739, "c": 22.743}, "sites": [["K", "9d", 0.5, 0, 0.5], ["La", "9e", 0.5, 0, 0], ["U", "3a", 0, 0, 0], ["Se", "6c", 0, 0, 0.2614], ["Se", "18h", 0.1588, 0.8412, 0.0685]], "relaxed_in": "r²SCAN+rVV10", "starting_structure": "a calculated one from the Alexandria database"}, "values": {"is_altermagnet": false, "largest_spin_moment_within_a_sphere_μB": 2.0}, "ground_state": {"method": "r²SCAN+rVV10", "program": "dft", "energy_above_hull_meV_per_atom": 32, "magnetic_order": "antiferromagnetic", "kind_of_order_is_decided_in_this_method": false}, "notes_on_the_results": {"notes": ["In the calculated order, spins are opposed in 2/3 of the U–U pairs at 8.74 Å and in 1/3 at 9.11 Å. The real crystal's pattern can be another.", "It isn't an altermagnet, since a translation takes one spin's atoms to the other's, which makes the two spins' bands the same at every k-point. None of the orders that were searched is one.", "The remaining notes are on the crystal's structure and ground state.", "The ground state's band edges weren't searched for again with spin–orbit coupling, so its gap with that may be too wide."]}}